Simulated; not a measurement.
{"formula": "Sc2Ga2Al", "space_group": "Fdd2", "property": "plasma frequency and Fermi velocity", "method": {"name": "r²SCAN", "program": "The DFT code and BoltzTraP2 26.3.1", "known_error": "In our tests on 28 metals, its plasma frequencies missed the measured ones by 13% in the median and were mostly too high, most of all in the magnets Fe and FeSn, at 1.7 and 2.6 times the measured."}, "notes": ["BoltzTraP2 interpolated the bands from 1337 irreducible k-points. The sums over the Fermi surface are at 300 K, without spin–orbit coupling. The plasma frequency is Drude's, unscreened. All electrons are taken to have one mean free path λ, which isn't calculated. Correlations that make electrons heavier are left out."], "structure": {"cell": {"a": 9.562, "b": 14.212, "c": 5.468}, "sites": [["Sc", "16b", 0.0745, 0.1983, 0], ["Ga", "16b", 0.0685, 0.1206, 0.5125], ["Al", "8a", 0, 0, 0.1759]], "relaxed_in": "r²SCAN", "starting_structure": "a calculated one, made by putting other elements into a structure from the Materials Project or the Crystallography Open Database and relaxing it with the learned potential PET-OMat"}, "values": {"plasma_frequency_eV": 3.26, "rms_fermi_velocity_1e5_m_per_s": 3.35, "resistivity_times_mean_free_path_1e-16_ohm_m2": 16.7, "lowest_plasma_frequency_eV": 2.39, "highest_plasma_frequency_eV": 3.81, "resistivity_times_mean_free_path_along_best_axis_1e-16_ohm_m2": 12.9, "resistivity_times_mean_free_path_along_worst_axis_1e-16_ohm_m2": 29.4}, "ground_state": {"method": "r²SCAN", "program": "dft", "energy_above_hull_meV_per_atom": 57, "magnetic_order": "none"}, "notes_on_the_results": {"notes": ["The plasma frequency is 3.81 eV along a, 3.40 along c and 2.39 along b, with a root mean square of 3.26. On their own k-mesh, these sums have 0.67 states per eV and atom at the Fermi level.", "The resistivity times λ is 12.9 × 10⁻¹⁶ Ω m² along a, 14.6 along c and 29.4 along b, with a harmonic mean of 16.7.", "The remaining notes are on the crystal's structure and ground state.", "The crystal lies 57 meV per atom above another structure of this formula, one from Alexandria in space group P4/mbm."]}, "run_times": {"this_property": ["r²SCAN single point with band energies, 7 runs (10 atoms, 240 k-points): from 11 s (bands at 90 k-points) to 57 s (bands at 1,337 k-points) on 16 vCPUs (AMD EPYC), summing to 3.1 min.", "BoltzTraP2, band interpolation and Boltzmann transport, 4 runs (10 atoms, 6 bands): from 4 s (90 irreducible k-points) to 11 s (1,337 irreducible k-points) on 4 vCPUs (Intel Xeon), summing to 27 s.", "Together these used 51 vCPU-minutes."]}}